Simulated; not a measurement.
{"series": "Guests making the same hops into vacancies of amorphous Ta₅₀N₃₂O₁₈, in which only the guest changes", "guest": "Be", "host": "amorphous Ta₅₀N₃₂O₁₈", "what": "One Be atom on a site of Ta, hopping into a vacancy of that site's element beside it. A real glass needn't diffuse by vacancies, which can close up, above all when it's warm.", "method": "Plane-wave PAW DFT in our DFT code, in neutral cells at the host's own lattice, with a Gaussian smearing of 0.1 eV and no vibrational terms. r²SCAN relaxed the atoms to about 0.025 eV/Å, and ran climbing-image elastic bands to 0.06, at the one k-point (¼, ¼, ¼) and without the program's default test that a top has only one unstable direction. Its energies are single points with a search for lower electronic states, on a shifted 2×2×2 mesh, with a smooth cutoff centred on 540 eV, and are extrapolated to no smearing. PBEsol and RPBE have the same structures, scaled to the host's volume in that functional, with no relaxation or search of their own, so a very low barrier can come out negative. They start from r²SCAN's state, or for a foreign guest from V to Ni afresh, with a moment on it.", "search": "The learned potential PET-MAD-S 1.6 tried 24 random vacancies, each with up to three of its nearest like atoms. 22 stayed open at both ends of a hop with a barrier, and each took its easiest such hop. r²SCAN ran 12 of them for the host's own atom, and these are among those that it confirmed. So they aren't a fair sample of all its sites, and probably favour that atom over a guest. A guest starts from that atom's band. The potential also relaxed three bowed paths for it, and r²SCAN ran the lowest that went another way, if that was about as low. Other neighbours' hops, and the vacancy's way back round the guest, weren't tried.", "definitions": "The substitution energy is that of exchanging a host atom for the guest, with both elements as reservoirs. It and the binding count from any lower state to which the host relaxed once its atom was put back (host_settled_by_eV). A vacancy's formation energy is against its own element too. The binding is positive where the guest makes the vacancy cheaper to form. The barrier is the path's top over its start. The activation over the host's own atom is the guest's barrier, less that atom's on the same hop and less the binding. An element's reference is its crystal, relaxed in each functional: hexagonal close-packed Be; body-centred cubic Ta. A rate is (kT/h) exp(−barrier/kT), with that prefactor assumed, for a guest that is already at the start. It ignores the hop back, and so is no rate of diffusion. Neighbours lie within 0.45 Å of the sum of the two covalent radii. Charges and volumes are Bader's, and are null where the program warned of unstable basins at or beside the guest, and for Be, whose charges proved erratic. Moments are Hirshfeld's, and in a host that is otherwise no magnet a small one on the cell alone may be an artefact. atoms_near lists those within 3.6 Å of the guest, by their x, y and z from it in Å. band is at the one k-point, and gives each image's distance of the guest from its start in Å, and its energy in eV. Of the other bands, an unfinished one was usually stopped as too high, so its top is no saddle, and one to no well ends under 0.05 eV below its top. band's_warnings are the program's own codes. estimated_change_at_a_relaxed_volume_eV comes from the pressures and the bulk modulus, and isn't included in any value.", "lab_check": "This sort of host hasn't been checked. In metallic glasses, changes between guests in the main method's mean activation over the host's own atom missed those in measured activation energies of diffusion by 105% of their size.", "known_errors": "Sites differ, and one guest's barriers in one host scatter by a median 60% of their mean. A missed path leaves a barrier too high. Twice as many bowed paths from another seed moved 48 barriers by a mean of 0.000 eV (0.0% of their mean size). Going from the one k-point to the mesh moved 1309 barriers of voids and vacancies by a mean of 0.05 eV (5% of their mean size), and a 3×3×3 mesh then moved 16 voids' barriers by a mean of 0.02 eV (1% of their mean size). VASP's r²SCAN, on the same structures, differed from 23 barriers by a mean of 0.005 eV (0.5% of their mean size). The test of a top's order left 13 voids' barriers unchanged, 12 of them in metallic glasses. Three more, in trial cells of nitrides, gave no comparison, as the repeat found a lower start. No larger cell was tried.", "the_host": {"cells": "3 periodic cells with no surface, chosen from four or five for a low energy and no strong Bragg peak, though so small a cell can be partly ordered or demixed. Learned potentials quenched them from the melt (NEP89, under 1 GPa, at about 100 and 600 K/ps; PET-MAD-S 1.6 at about 300 K/ps), with springs to keep hot anions from pairing. The learned PET-MAD-S 1.6 annealed each briefly and kept whichever of 410 or more local disturbances, swaps of unlike atoms among them, lowered it, and r²SCAN relaxed it to about zero stress. Such a glass can still settle further, and a deposited film can be more porous, less pure or crystalline.", "atoms_in_a_cell": {"N": 36, "O": 20, "Ta": 56}, "in_r²SCAN_without_spin": {"density_g_cm3": 13.16, "one_cell's_rough_bulk_modulus_GPa": 230, "states_at_the_Fermi_level_per_eV_and_atom": 0.28, "mean_Bader_charges_e": {"N": -1.71, "O": -1.29, "Ta": 1.56}}}, "over_the_hops": {"on_Ta_sites": {"substitution_energy_eV": {"count": 4, "mean": {"r²SCAN": 0.22, "PBEsol": 0.4, "RPBE": 0.21}, "r²SCAN's_range": [-0.56, 0.84], "r²SCAN's_standard_error": 0.29, "methods'_agreement_beyond_0.05_eV": {"on_each_member's_sign": {"agree": 4, "disagree": 0}, "on_each_pair's_order": {"agree": 5, "disagree": 0, "too_close_to_tell": 1}}}, "activation_over_the_host's_own_atom_eV": {"count": 1, "mean": {"r²SCAN": -1.8, "PBEsol": -1.62, "RPBE": -1.87}, "methods'_agreement_beyond_0.05_eV": {"on_each_member's_sign": {"agree": 1, "disagree": 0}}}}}, "hops": [{"hop": 1, "cell": 1, "between_sites_of": "Ta", "substitution_energy_eV": {"r²SCAN": 0.84, "PBEsol": 0.84, "RPBE": 0.89}, "activation_over_the_host's_own_atom_eV": {"r²SCAN": -1.8, "PBEsol": -1.62, "RPBE": -1.87}, "barrier_of_the_host's_own_atom_eV": {"r²SCAN": 2.1, "PBEsol": 2.14, "RPBE": 1.8}, "vacancy's_formation_energy_with_no_guest_eV": {"r²SCAN": 0.29, "PBEsol": 0.33, "RPBE": -0.15}, "in_r²SCAN": {"with_no_vacancy": {"distance_from_the_site_Å": 0.5, "neighbours": {"N": {"count": 4, "shortest_Å": 1.8, "mean_Å": 1.85}, "Ta": {"count": 8, "shortest_Å": 2.86, "mean_Å": 3.01}}, "charge_e": null, "moment_μB": 0.0}, "at_the_start": {"neighbours": {"N": {"count": 4, "shortest_Å": 1.79, "mean_Å": 1.84}, "Ta": {"count": 6, "shortest_Å": 2.75, "mean_Å": 2.93}}, "charge_e": null, "moment_μB": 0.0, "atoms_near": "N 0.59 -0.41 1.64; N -1.13 -1.40 -0.17; N 1.44 -0.56 -0.94; N -1.02 1.59 -0.55; Ta -1.68 -0.49 -2.13; Ta 0.42 -2.43 -1.29; Ta 2.48 -1.28 0.71; Ta 1.02 0.55 -2.77; Ta -0.41 -2.43 1.83; Ta -2.96 -0.68 0.49; Ta 1.82 1.42 2.11; N -0.18 2.12 2.34; O 3.16 0.87 0.68; Ta -0.72 0.34 3.29; O 1.14 2.44 -2.14; O 1.72 2.95 0.43; N 1.25 -3.18 0.58; Ta -0.46 3.38 0.61; N -2.08 -1.21 2.52"}, "at_the_top": {"neighbours": {"N": {"count": 2, "shortest_Å": 1.63, "mean_Å": 1.69}, "Ta": {"count": 4, "shortest_Å": 2.45, "mean_Å": 2.84}}, "charge_e": null, "moment_μB": 0.0, "atoms_near": "N -1.39 0.85 0.08; N 1.10 -1.32 -0.33; O 0.62 1.39 -1.46; Ta 0.54 -0.48 -2.35; O 1.35 2.07 1.02; N 0.28 -1.41 2.40; N -1.54 -2.41 0.41; Ta -1.98 -1.53 -1.55; Ta -0.77 2.56 1.28; Ta -1.23 2.21 -1.59; O 2.84 0.03 1.31; Ta 1.44 0.51 2.74; Ta 2.01 -2.12 1.34; N -0.54 1.23 2.96; Ta 0.11 -3.26 -0.68; O 2.75 -0.29 -2.16"}, "moving_most_across_the_top": "the guest", "at_the_end": {"neighbours": {"O": {"count": 4, "shortest_Å": 1.61, "mean_Å": 1.68}, "Ta": {"count": 2, "shortest_Å": 2.73, "mean_Å": 2.77}}, "charge_e": null, "moment_μB": 0.0}, "jump_Å": 3.58, "neighbours_left_behind": 9, "other_atoms_that_moved_over_1_Å": [], "band": [[0.0, 0.0], [0.2, 0.03], [1.1, 0.81], [1.8, 0.57], [1.9, 0.55], [2.5, 0.0], [3.1, -0.21], [3.5, -0.81], [3.6, -1.04], [3.6, -1.3], [3.6, -1.35]], "band's_warnings": ["neb_end_point"], "other_bands'_tops_eV": ["1.15 (unfinished)"], "moved_with_spin": false, "rise_in_the_cell's_pressure_from_start_to_top_GPa": 1.84, "estimated_change_at_a_relaxed_volume_eV": {"barrier": 0.15}}}, {"hop": 2, "cell": 1, "between_sites_of": "Ta", "no_barrier": "From both sites the guest relaxed to within 1 Å of one place, so it makes no hop between them.", "no_binding": "The guest's places with and without the vacancy are 1.2 Å apart, so the difference between two sites might count as binding.", "substitution_energy_eV": {"r²SCAN": 0.37, "PBEsol": 0.57, "RPBE": 0.3}, "barrier_of_the_host's_own_atom_eV": {"r²SCAN": 1.73, "PBEsol": 1.81, "RPBE": 1.76}, "vacancy's_formation_energy_with_no_guest_eV": {"r²SCAN": 1.15, "PBEsol": 1.38, "RPBE": 0.66}, "in_r²SCAN": {"with_no_vacancy": {"distance_from_the_site_Å": 0.4, "neighbours": {"N": {"count": 1, "shortest_Å": 1.76, "mean_Å": 1.76}, "Ta": {"count": 8, "shortest_Å": 2.55, "mean_Å": 2.82}}, "charge_e": null, "moment_μB": 0.0}, "at_the_start": {"neighbours": {"N": {"count": 2, "shortest_Å": 1.63, "mean_Å": 1.65}, "Ta": {"count": 6, "shortest_Å": 2.57, "mean_Å": 2.86}}, "charge_e": null, "moment_μB": 0.0, "atoms_near": "N -1.50 0.13 0.61; N 1.45 0.84 -0.01; Ta 0.65 1.73 -1.79; Ta -2.26 1.01 -1.34; Ta 2.30 -0.02 1.72; Ta -0.31 -0.73 -2.79; Ta -2.36 -1.71 -0.12; Ta -1.41 -0.90 2.60; N -0.96 2.84 -0.88; N -2.28 -1.02 -2.03; Ta 3.00 -0.25 -1.16; N -1.23 -2.67 1.43; Ta -0.29 -3.49 -0.29; N -0.98 1.44 -3.10; N 0.06 -2.69 -2.35"}}}, {"hop": 3, "cell": 2, "between_sites_of": "Ta", "no_binding": "The guest's places with and without the vacancy are 1.1 Å apart, so the difference between two sites might count as binding.", "doubts": ["Some of these results are doubtful; see the notes after them."], "substitution_energy_eV": {"r²SCAN": -0.56, "PBEsol": -0.4, "RPBE": -0.6}, "barrier_of_the_host's_own_atom_eV": {"r²SCAN": 0.73, "PBEsol": 0.62, "RPBE": 0.75}, "vacancy's_formation_energy_with_no_guest_eV": {"r²SCAN": 0.76, "PBEsol": 0.92, "RPBE": 0.44}, "in_r²SCAN": {"with_no_vacancy": {"distance_from_the_site_Å": 0.6, "neighbours": {"N": {"count": 2, "shortest_Å": 1.71, "mean_Å": 1.75}, "O": {"count": 1, "shortest_Å": 1.65, "mean_Å": 1.65}, "Ta": {"count": 5, "shortest_Å": 2.61, "mean_Å": 2.79}}, "charge_e": null, "moment_μB": 0.0}, "at_the_start": {"neighbours": {"N": {"count": 3, "shortest_Å": 1.67, "mean_Å": 1.71}, "Ta": {"count": 3, "shortest_Å": 2.69, "mean_Å": 2.86}}, "charge_e": null, "moment_μB": 0.0, "atoms_near": "N 0.08 0.48 1.59; N -1.40 -0.73 -0.67; N 1.70 -0.30 -0.22; Ta 1.85 -0.70 1.82; O 0.50 -2.67 -0.49; Ta 2.31 1.66 -0.43; Ta -1.80 0.13 -2.40; O 0.22 -1.77 2.62; O 1.70 1.15 -2.44; Ta 1.08 2.20 2.27; Ta -0.82 -0.12 3.24; Ta 2.34 -2.13 -1.14; Ta -3.02 -1.49 0.23; Ta -0.61 -2.50 -2.20; Ta 0.09 2.38 -2.61"}, "at_the_top": {"neighbours": {"N": {"count": 2, "shortest_Å": 1.67, "mean_Å": 1.68}, "O": {"count": 1, "shortest_Å": 2.07, "mean_Å": 2.07}, "Ta": {"count": 1, "shortest_Å": 2.77, "mean_Å": 2.77}}, "charge_e": null, "moment_μB": 0.0, "atoms_near": "N 0.91 -0.18 1.40; N -0.70 -1.35 -0.75; O -1.63 1.26 0.08; Ta -0.88 -0.62 -2.55; N 0.27 2.56 1.64; N 2.91 -1.04 -0.37; N -0.35 2.84 -1.29; Ta -2.20 -2.24 0.12; N -1.65 0.06 2.75; Ta 0.12 -0.84 3.11; Ta 0.99 1.64 -2.65; Ta 2.02 1.46 2.21; Ta -2.90 0.81 1.55; Ta 3.23 0.92 -0.54; Ta 2.71 -1.37 1.54; Ta 1.42 3.16 -0.14; Ta -2.19 1.93 -1.90; O -3.50 -0.62 0.26"}, "moving_most_across_the_top": "the guest", "at_the_end": {"neighbours": {"N": {"count": 2, "shortest_Å": 1.7, "mean_Å": 1.7}, "O": {"count": 1, "shortest_Å": 1.74, "mean_Å": 1.74}, "Ta": {"count": 2, "shortest_Å": 2.83, "mean_Å": 2.94}}, "charge_e": null, "moment_μB": 0.0}, "jump_Å": 1.43, "neighbours_left_behind": 3, "other_atoms_that_moved_over_1_Å": [], "band": [[0.0, 0.0], [0.3, 0.15], [0.6, 0.43], [0.9, 0.62], [1.2, 0.75], [1.4, 0.71], [1.4, 0.72]], "band's_warnings": ["neb_end_point"], "moved_with_spin": false, "rise_in_the_cell's_pressure_from_start_to_top_GPa": -0.07, "estimated_change_at_a_relaxed_volume_eV": {"barrier": -0.01}}, "notes_on_the_results": {"doubts": ["The end lies under 0.05 eV below the top, on the band or in the single points, so the guest may fall straight back."]}}, {"hop": 4, "cell": 3, "between_sites_of": "Ta", "no_binding": "The guest's places with and without the vacancy are 1.5 Å apart, so the difference between two sites might count as binding.", "substitution_energy_eV": {"r²SCAN": 0.24, "PBEsol": 0.58, "RPBE": 0.25}, "barrier_of_the_host's_own_atom_eV": {"r²SCAN": 1.41, "PBEsol": 1.34, "RPBE": 1.49}, "vacancy's_formation_energy_with_no_guest_eV": {"r²SCAN": -0.07, "PBEsol": 0.82, "RPBE": -0.15}, "in_r²SCAN": {"with_no_vacancy": {"distance_from_the_site_Å": 0.5, "neighbours": {"N": {"count": 3, "shortest_Å": 1.72, "mean_Å": 1.75}, "Ta": {"count": 6, "shortest_Å": 2.55, "mean_Å": 2.74}}, "charge_e": null, "moment_μB": 0.0, "cell's_moment_μB": 0.4}, "at_the_start": {"neighbours": {"N": {"count": 2, "shortest_Å": 1.69, "mean_Å": 1.79}, "O": {"count": 1, "shortest_Å": 1.62, "mean_Å": 1.62}, "Ta": {"count": 5, "shortest_Å": 2.6, "mean_Å": 2.85}}, "charge_e": null, "moment_μB": 0.0, "atoms_near": "O 0.46 -1.55 0.06; N 1.28 1.09 -0.14; N -1.87 0.27 -0.07; Ta 1.05 1.52 1.83; Ta -1.76 0.67 2.01; Ta 0.51 -1.61 2.20; O -1.57 -1.42 1.85; N -0.49 -0.98 -2.60; Ta -0.73 -2.58 -1.45; Ta 1.08 2.23 -1.83; Ta -2.50 -0.17 -1.99; N -0.41 3.14 -0.67; Ta -2.86 -1.82 0.28; N -0.10 0.70 3.38; Ta 3.48 0.90 0.04"}, "at_the_top": {"neighbours": {"N": {"count": 1, "shortest_Å": 1.58, "mean_Å": 1.58}, "O": {"count": 1, "shortest_Å": 1.52, "mean_Å": 1.52}, "Ta": {"count": 2, "shortest_Å": 2.53, "mean_Å": 2.58}}, "charge_e": null, "moment_μB": 0.0, "atoms_near": "O 0.09 -1.52 -0.01; N 0.84 1.32 -0.19; Ta 0.45 1.72 1.80; Ta -0.01 -1.45 2.19; N -1.05 -0.78 -2.60; O -2.07 -1.26 1.77; N -3.11 0.27 0.06; Ta 2.35 -2.04 0.31; Ta -1.33 -2.42 -1.51; Ta 0.55 2.45 -1.91; N 2.94 -0.63 -1.02; Ta 2.98 1.12 0.04; Ta -2.46 0.81 1.93; N -0.73 0.83 3.25; N -0.92 3.34 -0.73"}, "moving_most_across_the_top": "N, 3.1 Å from the guest", "at_the_end": {"neighbours": {"N": {"count": 2, "shortest_Å": 1.61, "mean_Å": 1.73}, "O": {"count": 1, "shortest_Å": 1.56, "mean_Å": 1.56}, "Ta": {"count": 3, "shortest_Å": 2.58, "mean_Å": 2.74}}, "charge_e": null, "moment_μB": 0.0}, "jump_Å": 1.67, "neighbours_left_behind": 5, "other_atoms_that_moved_over_1_Å": ["N 1.5"], "band": [[0.0, 0.0], [0.3, 0.15], [0.6, 0.26], [0.6, -0.03], [0.5, -0.25], [0.6, -0.25], [0.9, -0.29], [1.1, -0.26], [1.4, -0.05], [1.7, -0.07], [1.7, -0.02]], "band's_warnings": ["neb_end_point"], "moved_with_spin": false, "rise_in_the_cell's_pressure_from_start_to_top_GPa": 0.65, "estimated_change_at_a_relaxed_volume_eV": {"barrier": 0.03}}}], "run_times": ["r²SCAN relaxations and elastic bands in our DFT code, for a hop into a vacancy, 4 runs (111 atoms): 40 to 63 s each on one H200.", "searches for lower electronic states, and single points in r²SCAN, PBEsol and RPBE, in our DFT code, 6 runs (111 to 112 atoms): 53 to 161 s each on one H200.", "a search for paths on the learned potential PET-MAD-S 1.6, 4 runs (111 atoms): 401 to 714 s each on 4 vCPUs (Intel Xeon).", "r²SCAN relaxations and elastic bands in our DFT code, for a hop into a vacancy, 4 runs (111 atoms): 23 to 81 s each on one H100.", "searches for lower electronic states, and single points in r²SCAN, PBEsol and RPBE, in our DFT code, 9 runs (111 to 112 atoms): 48 to 160 s each on one H100.", "r²SCAN relaxations in our DFT code, of a guest on the host's site, 4 runs (112 atoms): 280 to 435 s each on 8 vCPUs (AMD EPYC 9755).", "r²SCAN relaxation of an element's crystal in our DFT code, 2 runs (1 to 2 atoms): 9 to 19 s each on 8 vCPUs (AMD EPYC, AMD EPYC 9755).", "PBEsol relaxation of an element's crystal in our DFT code, 2 runs (1 to 2 atoms): 7 to 14 s each on 8 vCPUs (AMD EPYC, AMD EPYC 9755).", "RPBE relaxation of an element's crystal in our DFT code, 2 runs (1 to 2 atoms): 7 to 14 s each on 8 vCPUs (AMD EPYC, AMD EPYC 9755)."]}